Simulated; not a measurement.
{"molecule": "GeHMe2Cl", "what": "The cross section and rate for the ionisation of chlorodimethylgermane by electrons, with its polarisability, in the gas", "formula": "C2H7ClGe", "ligands": {"Me": "methyl"}, "about": "Each species is calculated as one molecule in vacuum, in its lowest form found. Molecules are chosen to fill series, and some have never been made.", "series": ["The ions of GeHMeₙCl, in the gas"], "method": {"structure": "The lowest form found of the neutral, a singlet, from starts that the learned potential OrbMol-v2 proposed. It was relaxed in ωB97X-D3(BJ), in PySCF.", "cross_section": "The binary-encounter-Bethe (BEB) model of Kim and Rudd (Phys. Rev. A 50, 3954), a formula with no fitted constant, on the binding and kinetic energies of Hartree–Fock orbitals from PySCF 2.15.1. Those are in def2-TZVP. The level with the largest share (96%) of the orbital that ωB97X-D3(BJ)'s ion lacks is moved to ωB97M-V's vertical ionisation energy, as is any that lies above that, and the others keep Hartree–Fock's energies, which are often too deep. The rates depend strongly on those levels, so they're rougher than the peak. It's the total over all the ions that a collision gives, but leaves out excitation followed by autoionisation. Orbitals of like energies are listed together. Atoms beyond Ne have that basis uncontracted, and SBKJC core potentials, after Huo and Kim (Chem. Phys. Lett. 319, 576). Ionisation from those cores is left out.", "on_G₀W₀'s_levels": "The same sum, on ωB97X-D3(BJ)'s orbitals in that basis, with their binding energies from PySCF's G₀W₀ (density-fitted, by analytic continuation), and with no level moved. Each estimates a band of the photoelectron spectrum, without spin–orbit coupling, though beyond about 20 eV a real band often breaks up into satellites. Levels that DFT puts deeper than 40 eV only keep DFT's energies, and are marked so. A level's make-up is Löwdin's, in the free atoms' orbitals.", "dipole_and_polarisability": "ωB97M-V without its VV10 term, in PySCF, with all electrons in x2c-TZVPPall and diffuse functions. The polarisability is the electronic part alone, from the dipole in small static fields."}, "checks_against_measurements": ["On 13 measured peak cross sections of main-group molecules (etchants, CO2 and halides of Si, Ga, Ge and Sn), BEB on Hartree–Fock's levels is off by a mean of 1.54 Å² (20.6%), and it misses the limits that were set beforehand (20% in values, 50% in their differences, and 85% of those with the right sign). Its mean signed error is -9.8%, and its largest is 3.71 Å². Its differences between related molecules are 38% off, and 10 of the 11 that are clearly not zero have the right sign. On those 13, BEB on G₀W₀'s levels is off by 22.7%, and misses the limits too. On 7 more (alcohols, oxides of nitrogen and C2H2), which are too few to judge, the two are off by 12.5% and 20.6%, or 16.1% and 19.5% with a rough value for SiMe4.", "The rates, and the cross sections away from the peak, aren't checked.", "On 240 measured photoelectron bands up to 20 eV, of 50 small closed-shell molecules with no metal (matched in order), G₀W₀ is off by a mean of 0.24 eV (1.6%) and at most 1.0 eV, which passes the limit of 3% that was set beforehand. On 58 measured first bands of closed shells, many with heavy atoms, G₀W₀ is off by a mean of 0.15 eV (1.3%) and at most 0.5 eV, which passes the limit of 3% that was set beforehand. Radicals' aren't checked.", "On 16 measured polarisabilities (of hydrides, halides, three metallocenes and OsO4), ωB97M-V is off by a mean of 0.31 Å³ (3.6%), which passes the limit of 6% that was set beforehand, as do its trends. It had no case like this one, so this counts as unchecked."], "vertical_ionisation_energy_eV": {"ωB97M-V": 10.52, "PBE0-D3(BJ)": 10.24, "r²SCAN-D4": 10.07, "B2GP-PLYP-D3(BJ)": 10.48, "CCSD(T)": 10.63}, "Hartree–Fock_orbitals_[binding_eV,kinetic_eV,electrons]": [[11.3, 26.5, 2, "moved to the ionisation energy"], [11.5, 23.0, 2], [12.9, 23.2, 4], [13.2, 20.2, 2], [15.4, 25.8, 4], [15.8, 23.9, 4], [18.7, 16.2, 2], [25.6, 33.1, 2], [26.3, 29.6, 2], [29.0, 14.0, 2], [305.5, 435.9, 4]], "BEB_cross_section_Å²": {"12 eV": 0.245, "15 eV": 1.49, "20 eV": 4.5, "30 eV": 8.72, "50 eV": 12.0, "70 eV": 12.5, "100 eV": 12.0, "200 eV": 9.25, "500 eV": 5.28, "1000 eV": 3.17}, "its_peak": {"eV": 70, "Å²": 12.5}, "BEB_rate_coefficient_for_Maxwellian_electrons_m³_per_s": {"kT = 2 eV": {"value": 2.2e-16, "with_the_methods'_highest_and_lowest_ionisation_energies": [2.1e-16, 2.5e-16]}, "kT = 3 eV": {"value": 2.1e-15, "with_the_methods'_highest_and_lowest_ionisation_energies": [2.1e-15, 2.3e-15]}, "kT = 5 eV": {"value": 1.5e-14, "with_the_methods'_highest_and_lowest_ionisation_energies": [1.5e-14, 1.6e-14]}, "kT = 10 eV": {"value": 8.6e-14, "with_the_methods'_highest_and_lowest_ionisation_energies": [8.5e-14, 8.8e-14]}}, "on_G₀W₀'s_levels": {"G₀W₀_levels_[binding_eV,kinetic_eV,electrons,make-up]": [[10.8, 26.8, 2, "56% Cl 3p, 33% C 2p"], [11.0, 23.4, 2, "67% Cl 3p"], [12.2, 23.7, 4, "44% Cl 3p, 31% C 2p"], [12.6, 20.9, 2, "43% Cl 3p, 28% H 1s"], [14.5, 26.2, 4, "58% C 2p, 36% H 1s"], [15.0, 23.9, 4, "54% C 2p, 32% H 1s"], [17.4, 17.0, 2, "32% Ge 4s, 24% C 2p"], [22.7, 34.0, 2, "52% C 2s, 38% H 1s"], [23.1, 29.6, 2, "46% C 2s, 32% H 1s"], [24.5, 14.0, 2, "78% Cl 3s"], [279.5, 435.5, 4, "99% C 1s", "DFT's"]], "BEB_cross_section_Å²": {"12 eV": 0.273, "15 eV": 1.84, "20 eV": 5.27, "30 eV": 9.89, "50 eV": 13.3, "70 eV": 13.7, "100 eV": 13.1, "200 eV": 9.97, "500 eV": 5.67, "1000 eV": 3.39}, "its_peak": {"eV": 67, "Å²": 13.7}, "BEB_rate_coefficient_for_Maxwellian_electrons_m³_per_s": {"kT = 2 eV": 2.6e-16, "kT = 3 eV": 2.5e-15, "kT = 5 eV": 1.8e-14, "kT = 10 eV": 9.7e-14}, "agreement": "Its first level, at 10.80 eV, is 2% above ωB97M-V's vertical ionisation energy without its spin–orbit shift. Its peak is 10% above that on Hartree–Fock's levels, and its rate at kT = 3 eV is 20% above theirs."}, "in_ωB97M-V": {"dipole_moment_D": 2.74, "mean_polarisability_Å³": 10.6}, "atoms_in_ωB97X-D3(BJ)_Å": "Ge 0.000 0.000 0.000; H -0.764 -1.324 -0.144; C 0.705 0.627 -1.695; H 1.302 1.525 -1.535; H -0.113 0.863 -2.381; H 1.335 -0.139 -2.148; C -1.035 1.344 0.941; H -1.347 0.965 1.915; H -0.427 2.238 1.089; H -1.923 1.611 0.363; Cl 1.714 -0.443 1.254", "run_times": ["ωB97X-D3(BJ) relaxations of a neutral species, with its vibrations, and its single points in four functionals and with spin–orbit coupling, and its ions at that structure, its Hartree–Fock orbitals and its dipole in small fields, in PySCF (11 atoms): 581 s on 4 vCPUs (AMD EPYC).", "ωB97X-D3(BJ) single points of a neutral and its cation, with the neutral's Hartree–Fock orbitals and G0W0 levels, in PySCF (11 atoms): 59 s on 4 vCPUs (Intel Xeon)."]}